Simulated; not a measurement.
{"formula": "GaAlSb2", "space_group": "R3m", "property": "pair of antisites", "of": {"defect": "Al and Ga on each other's sites", "charge": 0}, "method": {"name": "r²SCAN+rVV10 supercell, relaxed in a fixed cell", "program": "dft", "known_error": "It wasn't checked against measurement; in our tests larger cells changed it by up to 0.52 eV, and may change it by more where the two atoms aren't neighbours or leave their sites."}, "notes": ["Two nearby atoms of unlike elements, from among Al, Ga and Sb, were exchanged in a supercell of 64 atoms that repeats every 12.3 Å, and all atoms were relaxed in the fixed cell.", "Only the neutral defect was calculated, though in a crystal with a gap a charged one may cost less.", "An element's sites are numbered in the order in which the structure lists them.", "The values leave out spin–orbit coupling.", "The remaining notes are on the crystal's structure and ground state.", "Without spin–orbit coupling, a narrow gap in r²SCAN+rVV10 of a compound of Sb, Te, Hg or Tl can be too wide as well as too narrow.", "With spin–orbit coupling a gap in r²SCAN+rVV10 is usually too narrow, so it needn't be nearer the real one than the gap without."], "structure": {"cell": {"a": 4.338, "c": 21.234}, "sites": [["Ga", "3a", 0, 0, 0], ["Al", "3a", 0, 0, 0.4997], ["Sb", "3a", 0, 0, 0.1246], ["Sb", "3a", 0, 0, 0.6253]], "relaxed_in": "r²SCAN+rVV10", "starting_structure": "a calculated one from the Materials Project"}, "values": {"energy_to_exchange_two_nearby_atoms_eV": 0.0}, "ground_state": {"method": "r²SCAN+rVV10", "program": "dft", "energy_above_hull_meV_per_atom": 3, "magnetic_order": "none"}, "notes_on_the_results": {"notes": ["The cheapest pair is Al–Ga (4.33 Å), whose exchange takes 0.00 eV.", "The mean distance to the atoms that were nearest to each site goes from 2.66 to 2.65 Å with Ga on Al's site (4 Sb) and from 2.65 to 2.67 Å with Al on Ga's site (4 Sb).", "The crystal's gap in r²SCAN+rVV10 is 0.70 eV, and the swap leaves no level deep in it, and no free electrons or holes.", "A learned potential (PET-OMat) gave DFT its first guess, and found no other low minimum by pushing the atoms around this pair, leaving aside any in which it goes back. Further pairs were relaxed only with that potential, which puts Ga–Sb2 (2.65 Å), Al–Sb2 (2.67 Å), Ga–Sb1 (2.65 Å) and Al–Sb1 (2.66 Å) higher, though it can misrank them."]}, "run_times": {"this_property": ["The learned potential PET-OMat, relaxations of a supercell with an antisite pair (64 atoms, 5 defect positions): 57 s on 16 vCPUs (AMD EPYC).", "r²SCAN+rVV10 relaxation in a fixed cell, 2 runs (64 atoms, 2×2×2 k-mesh, 4 steps): 38 to 45 s each on 16 vCPUs (AMD EPYC).", "r²SCAN+rVV10 single point, 3 runs (64 atoms): from 51 s (2×2×2 k-mesh, spin-polarised) to 93 s (3×3×3 k-mesh) on 16 vCPUs (AMD EPYC), summing to 3.5 min.", "r²SCAN+rVV10 single point, 2 runs (4 atoms): 8 s (432 k-points) and 8 s (128 k-points) on 4 vCPUs (Intel Xeon).", "Together these used 94 vCPU-minutes.", "Its runs, timed or not, include those on the perfect crystal."]}}